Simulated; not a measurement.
{"formula": "Na2ZnGeO4", "space_group": "Pc", "property": "Seebeck coefficient against doping and temperature", "of": {"carriers": "holes"}, "method": {"name": "Boltzmann equation at a constant relaxation time, on r²SCAN's bands with spin–orbit coupling", "program": "The DFT code and BoltzTraP2 26.3.1", "known_error": "In our only tests with gaps over 1 eV in r²SCAN, on three oxides and TiCoSb, whose gaps reach 2.2 eV, it fell short of all 14 measured coefficients, typically by a third."}, "notes": ["BoltzTraP2 interpolated the bands from 155 k-points that symmetry leaves distinct, and misses further points near the edges by about 2 meV.", "Each mass is that of one parabolic band with as many holes and the same conductivity or Seebeck coefficient.", "The values without an axis are for grains of all orientations side by side. In so low a symmetry the axes are the conductivity's principal ones, which are found anew at each doping and temperature.", "While one sign of carrier conducts, the coefficient depends on how the relaxation time changes with energy, and not on its length. The second set of values has scattering in proportion to the density of states, which in doped crystals missed measurements by more, nearly always falling short, and sometimes had the wrong sign.", "Doping only moves the Fermi level in the static crystal's bands, which is crude at 10²¹ per cm³. Phonon drag and polarons are left out, and whether the crystal can be so doped or so heated isn't calculated.", "The remaining notes are on the crystal's structure and ground state.", "The gap in r²SCAN is typically 20 to 30% too narrow, by our tests."], "caution": "Some of these results are doubtful; see the notes after them.", "values": {"net_doping_per_cm3": [1e+18, 1e+19, 1e+20, 1e+21], "seebeck_coefficient_microvolt_per_K": {"300 K": [769, 570, 373, 181], "600 K": [844, 645, 447, 251], "900 K": [887, 689, 490, 293]}, "seebeck_coefficient_with_scattering_by_density_of_states_microvolt_per_K": {"300 K": [706, 508, 312, 126], "600 K": [807, 608, 410, 217], "900 K": [879, 681, 483, 289]}, "seebeck_coefficient_by_axis_microvolt_per_K": {"best conducting": {"300 K": [766, 568, 370, 177], "600 K": [841, 643, 444, 248], "900 K": [886, 688, 490, 292]}, "second": {"300 K": [747, 549, 351, 157], "600 K": [820, 622, 424, 227], "900 K": [873, 675, 477, 281]}, "third": {"300 K": [851, 653, 455, 259], "600 K": [888, 690, 491, 291], "900 K": [906, 708, 510, 310]}}, "conductivity_over_relaxation_time_1e18_per_ohm_m_s": {"300 K": [0.0036, 0.036, 0.35, 3.1], "600 K": [0.002, 0.02, 0.2, 1.9], "900 K": [0.0014, 0.014, 0.14, 1.3]}, "conductivity_over_relaxation_time_by_axis_1e18_per_ohm_m_s": {"best conducting": {"300 K": [0.0051, 0.051, 0.5, 4.5], "600 K": [0.0028, 0.028, 0.28, 2.6], "900 K": [0.002, 0.02, 0.19, 1.9]}, "second": {"300 K": [0.0043, 0.043, 0.42, 3.5], "600 K": [0.002, 0.02, 0.2, 1.8], "900 K": [0.0013, 0.013, 0.13, 1.2]}, "third": {"300 K": [0.0013, 0.013, 0.13, 1.3], "600 K": [0.0012, 0.012, 0.12, 1.2], "900 K": [0.00099, 0.0099, 0.099, 0.98]}}, "fermi_level_below_the_valence_band_top_eV": {"300 K": [-0.17, -0.11, -0.05, 0.01], "600 K": [-0.41, -0.29, -0.17, -0.05], "900 K": [-0.67, -0.49, -0.31, -0.13]}, "conductivity_mass_in_electron_masses": {"300 K": [7.9, 7.9, 8.0, 9.1], "600 K": [14, 14, 14, 15], "900 K": [20, 20, 20, 21]}, "seebeck_mass_in_electron_masses": {"300 K": [8.4, 8.4, 8.4, 8.1], "600 K": [7.5, 7.5, 7.5, 7.4], "900 K": [7.0, 7.0, 7.0, 6.9]}, "highest_power_factor_over_relaxation_time_1e10_W_per_m_K2_s": {"300 K": 10, "600 K": 12, "900 K": 12}, "doping_at_that_power_factor_per_cm3": {"300 K": 1e+21, "600 K": 1e+21, "900 K": 1e+21}, "seebeck_coefficient_at_that_power_factor_microvolt_per_K": {"300 K": 181, "600 K": 251, "900 K": 293}, "gap_of_these_bands_eV": 3.31}, "structure": {"cell": {"a": 5.314, "b": 5.573, "c": 8.9, "beta": 126.57}, "sites": [["Na", "2a", 0, 0.1793, 0], ["Na", "2a", 0.2526, 0.3197, 0.7552], ["Zn", "2a", 0.5157, 0.1864, 0.5054], ["Ge", "2a", 0.7675, 0.3157, 0.2527], ["O", "2a", 0.1222, 0.2939, 0.2784], ["O", "2a", 0.4788, 0.1544, 0.0501], ["O", "2a", 0.658, 0.3795, 0.7268], ["O", "2a", 0.8331, 0.206, 0.4584]], "relaxed_in": "r²SCAN", "starting_structure": "a measured one from the Crystallography Open Database"}, "ground_state": {"method": "r²SCAN", "program": "dft", "energy_above_hull_meV_per_atom": 0, "magnetic_order": "none"}, "notes_on_the_results": {"notes": ["The holes are so heavy that they may hop rather than move in bands, which the calculation assumes.", "The bands have a gap of 3.31 eV, against a gap of 3.31 eV without spin–orbit coupling.", "Within 0.3 eV of their top, the valence bands have maxima at the zone-boundary point k = (0, 0.5, 0) (one valley), at the zone-boundary point k = (0.5, 0, 0) (one valley, in one spin–orbit branch, 0.04 eV lower), at the zone-boundary point k = (0.5, 0.5, 0) (one valley, 0.07 eV lower), at a point near k = (0, 0.31, 0) (2 valleys, 0.12 eV lower) and further off at other points. Here k is in the reciprocal axes of the conventional cell. Valleys with a barrier of under 15 meV between them count as one. Where the coupling parts the spins, a valley that is named for a point may lie beside it.", "The highest power factor is sought among the dopings of 10¹⁷ to 10²¹ per cm³ that give the coefficient the carriers' own sign, and leave the Fermi level within 0.5 eV of the gap. At 300, 600 and 900 K it is still rising at one of those limits."]}, "run_times": {"this_property": ["r²SCAN+SOC single point with band energies, 2 runs (16 atoms, 48 k-points): 77 s (bands at 86 k-points) and 2.2 min (bands at 63 k-points) on 4 vCPUs.", "r²SCAN+SOC single point with band energies (16 atoms, 48 k-points, bands at 46 k-points): 28 s on 16 vCPUs (AMD EPYC).", "BoltzTraP2, band interpolation and Boltzmann transport (16 atoms, 26 bands, 155 irreducible k-points): 9 s on 4 vCPUs (AMD EPYC).", "BoltzTraP2, band interpolation and search for valleys (16 atoms, 26 bands, 155 irreducible k-points): 5 s on 4 vCPUs (Intel Xeon).", "Together these used 22 vCPU-minutes."]}}